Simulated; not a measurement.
{"formula": "LiTaO3", "space_group": "R3c", "property": "relaxed structure and ground state", "method": {"name": "HSEsol", "program": "dft", "in_general": "The crystal is relaxed with density functional theory in a plane-wave PAW code, using HSEsol, a hybrid of PBEsol with a quarter of exact exchange at short range, with spin. DFT starts from a learned potential's guess (PET-MAD or PET-OMat) where that lies near the starting structure, and from the starting structure too where the guess goes far. A few collinear magnetic orders are tried wherever a moment survives, and the relaxation keeps the starting symmetry unless such an order lowers it. All this is at 0 K, for perfectly ordered crystals, without zero-point energy, spin–orbit coupling, a Hubbard U or long-range dispersion forces. Here r²SCAN relaxes each crystal first and searches its magnetic orders. HSEsol then relaxes it again on a coarser k-mesh, and its energy is corrected to the usual mesh by the change that r²SCAN shows between the two. In HSE06, where we tested it, that leaves an error of about 2 meV per atom in an insulator, and up to 20 in a metal. Where both functionals give a crystal no moments and a gap of over 0.15 eV, and r²SCAN shows that the coarser mesh displaces its structure, that is corrected in the same way.", "caveats": ["HSEsol keeps HSE06's screening length, which HSE06's authors chose partly by its agreement with 13 solids' measured band gaps, and this crystal may have been among them."]}, "values": {"volume_Å3_per_atom": 10.29, "density_g_per_cm3": 7.61, "formation_energy_eV_per_atom": -2.864, "band_gap_eV": 5.41, "least_direct_gap_eV": 5.44, "magnetic_order": "none"}, "structure": {"cell": {"a": 5.102, "c": 13.692}, "sites": [["Li", "6a", 0, 0, 0], ["Ta", "6a", 0, 0, 0.2167], ["O", "18b", 0.0477, 0.3442, 0.286]], "relaxed_in": "HSEsol", "starting_structure": "a measured one from the Crystallography Open Database", "before_relaxation": {"space_group": "R3c", "cell": {"a": 5.154, "c": 13.783}, "sites": [["Li", "6a", 0, 0, 0], ["Ta", "6a", 0, 0, 0.2201], ["O", "18b", 0.0495, 0.3434, 0.289]]}}, "measured": ["Measured at 293 K: a = 5.154 Å and c = 13.783 Å (Hsu et al., Acta Crystallographica B, 1997; COD 2101846). The relaxed volume is 2.6% smaller. In the measured cell, the relaxed fractional coordinates put every atom within 0.04 Å of its measured place."], "notes_on_the_results": {"notes": ["Relaxed LiTaO₃: space group R3c, 10 atoms in the primitive cell, 10.29 Å³ per atom, 7.61 g/cm³", "Neighbours: Li has 6 O (3 at 2.02 and 3 at 2.26 Å) [LiO₆ octahedron, uneven bonds, angles 73 to 110°]. Ta has 6 O (3 at 1.90 and 3 at 2.05 Å) [TaO₆ octahedron, angles 82 to 97°]. O has 2 Ta at 1.90 and 2.05 Å and 2 Li at 2.02 and 2.26 Å. The shortest Li–Ta distance is 2.97 Å, Li–Li 3.73 Å and Ta–Ta 3.73 Å.", "Formation energy: −2.864 eV per atom, from bcc Li (space group Im-3m), bcc Ta (space group Im-3m) and O₂ molecules.", "Magnetism: no moments.", "r²SCAN had relaxed the crystal to 10.51 Å³ per atom.", "Band gap (HSEsol): 5.41 eV, indirect, from a point near k = (0.01, 0.03, 0.48) to Γ. At their nearest, the two edges' k-points lie 0.22 Å⁻¹ apart. The least direct gap is 5.44 eV, at Γ. On this structure r²SCAN's gap is 4.42 eV, and its least direct gap is 4.45 eV. Here k is in the reciprocal axes of the conventional cell."]}, "run_times": {"this_calculation": ["r²SCAN single point, 4 runs (10 atoms): from 5 s to 14 s (both of those: 432 k-points) on 4 vCPUs (Intel Xeon), summing to 32 s.", "r²SCAN relaxation (10 atoms, 108 k-points, 5 steps): 4 s on 4 vCPUs (AMD EPYC 9R45).", "HSEsol relaxation (10 atoms, 3×3×3 k-mesh, 7 steps): 58 s on 16 vCPUs (AMD EPYC).", "r²SCAN single point with band energies, 3 runs (10 atoms, 108 k-points): from 7 s (bands at 15 k-points) to 14 s (bands at 66 k-points) on 4 vCPUs (Intel Xeon), summing to 30 s.", "HSEsol single point with band energies (10 atoms, 4×4×4 k-mesh, bands at 3 k-points): 14 s on 16 vCPUs (AMD EPYC).", "Together these used 24 vCPU-minutes."]}}